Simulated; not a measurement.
{"defect": "a vacancy of O", "place": "0.9 Å into the amorphous GeO₂ from interface 2, Ge(001) under GeO₂", "stack": "GeO₂ on Ge(001)", "series": ["the O vacancy in a stack of GeO₂ on Ge(001), by its depth at interface 2, Ge(001) under GeO₂"], "model": "The clean cell has 193 atoms and is 11.4 × 11.4 Å in the plane. It repeats 18 Å of Ge and 11 Å of amorphous GeO₂, with no vacuum. In the plane the Ge has r²SCAN's lattice constant (a = 5.677 Å). The film is one small, fully bonded network of about 3.6 g/cm³, which stands in for the glass. The channel's atoms with one, two and three bonds to O number 4, 4 and 0 at interface 1, and 1, 4 and 3 at interface 2. The cell is one of 48 networks that were annealed by switching bonds under a model of springs, with six H atoms on chosen sorts of site. The learned potential PET-MAD relaxed the lowest, and r²SCAN chose among eight for a low energy, a clean gap, a small field in the channel and a usual density. The cell was aged until 47 anneals and pushes with PET-MAD proposed nothing that r²SCAN put 0.01 eV lower. r²SCAN then relaxed its atoms and its period. A real interface has many local structures, and this is only one.", "method": "Plane-wave PAW DFT in our DFT code, with waves that fade out about a cutoff of 510 eV and end at 561, the one k-point (¼, ¼, ¼) and 0.01 eV of Gaussian smearing. The meta-GGA r²SCAN and the screened hybrid HSE06 each relaxed all the atoms, at a fixed lattice. The learned potential PET-MAD, which knows no charge, relaxed 48 starts near this site and proposed 16 forms. Rough neutral single points, and then the relaxed states' orbitals, suggested which charges could be stable with the Fermi level between about -1.6 and 2.0 eV on HSE06's scale below. No charge past ±4 was tried, nor past ±2 in a cell that differs from the clean one only by an O atom or an added H. r²SCAN relaxed the likeliest forms, and some that were built by rule, with the charge +2, +1, 0, −1 or −2. In each charge that it held, it also relaxed any new form among the lowest two that another learned potential found from those forms and 32 or more distortions. That search had two rounds, whose starts and forms are counted together, repeats included. The second had more and other distortions, and handed up to twice as many forms to r²SCAN. HSE06 relaxed the lowest of them and further starts, with the charge +2, +1, 0, −1 or −2. Each charge's lowest state was then solved again, in every functional, with a free spin and a search for lower electronic states. A charge counts only if it stays at the defect. Its periodic images are removed by this study's own solution of Komsa and Pasquarello's model, with a Gaussian charge and a fitted dipole between layers of calculated permittivity, lined up at the far atoms. As a check, HSE06 relaxed each state again in a cell of twice the area, without that search. A layer's band edges are calculated apart, in the same functional on a k-mesh, and lined up by the potential at its inner atoms. They are the bulk material's, and lack a thin layer's confinement, though a monolayer's are those of the lone sheet. A crystal's have r²SCAN's shift from spin–orbit coupling, which nothing else has, and a glass's lie in the tails of its bands. No energy has vibrations or temperature.", "known_errors": "Against 10 measured levels of dangling bonds at Si and SiC under SiO₂, HSE06 was 0.58 eV off on average (28% of the gap). That failed our check, as it did no better between like cases than predicting no change. On Si its +1/0 levels were on average 0.31 eV too low (28%), and its 0/−1 levels 0.13 eV too high (12%). On SiC those of a C adatom over a second-layer C, which may not be the measured centre, were 2.01 eV too high (62%). Against 46 measured levels of main-group defects in bulk crystals, placed in the middle of such stacks' channels, HSE06 gave a value for 43, and was 0.13 eV off on average (7% of the gap). That missed our marks, but beat predicting no change between like cases. Against 24 measured levels of transition metals placed likewise, HSE06 was 0.18 eV off on average (13% of the gap). That passed our check. Against 9 measured levels in insulators, which are less surely assigned, HSE06 gave a value for 7, and was 0.54 eV off on average (8% of the insulator's calculated gap), mostly too low. That missed our marks, but beat predicting no change between like cases. Against 36 measured valence offsets at insulators, HSE06 was 0.73 eV off on average (36% of their size), mostly too low. That missed our marks, but beat predicting no change between like cases. HSE06's isotropic hyperfine couplings were a median of 22% from 9 measured ones. That missed our marks, but beat predicting no change between like cases. This stack's HSE06 barrier for holes from Ge into amorphous GeO₂, as a mean over its interfaces, is 0.64 eV (16%) under the median of 3 laboratories' measurements, which span 0.9 eV. A 4×4 k-mesh moved r²SCAN's formation energies of seven defects by up to 0.03 eV (about 1%) in a stack on Si that is 12 Å wide, and a Si vacancy's by 0.18 eV (about 5%) in one of 11 Å. The search for forms had one round unless the method says two, and it can miss a lower one, above all in a glass. After one round, a harder search put some charge over 0.1 eV lower in r²SCAN in 18 of 70 random defects, by 0.55 eV on average (19% of those formation energies) and up to 1.3. After two, a third round did so in 8 of 50 others, by 0.47 eV on average (23% of those formation energies) and up to 1.0. A state with fewer than two unpaired electrons had our DFT code's light search for lower electronic states, and its standard one lowered none of 180 such states. In 139 defects, VASP's r²SCAN levels on the same structures differed by 0.02 eV on average (0.8% of the first layer's HSE06 gap).", "notes": ["In charge +1 the atoms ended in different forms in HSE06 and r²SCAN, so part of their difference is one of structure.", "The defect may have further levels in its own layer's wider gap, since a charge whose orbital lies in the bands of Ge can't be kept on it here.", "At a level outside the gap of Ge, one of the two charges would in time give its carrier to those bands. It stays at the defect here, since this thin cell's gap is wider or its own atoms hold it."], "conventions": "Edges, levels and orbitals count from each functional's own valence edge of Ge, where that layer comes nearest to the defect. A formation energy has the Fermi level there, and exchanges atoms with O₂ molecules. Atoms keep their numbers in the clean stack. The near atoms' places count from the defect's centre, with z across the layers. Each is at its periodic image nearest that, so a bond may cross the cell's edge. An IAO charge is an atom's charge in our DFT code's intrinsic atomic orbitals. A distortion includes any shift of whole layers against each other, which so small a cell can exaggerate.", "the_site_in_the_clean_stack_in_HSE06": {"atoms": [{"atom": "O176", "bonds_angstrom": ["Ge 1.756", "Ge 1.758"], "bond_angles_degrees": [136.5], "iao_charge": -0.83}], "distances_between_its_neighbours_angstrom": [3.26]}, "band_edges_eV": {"HSE06": {"Ge": {"valence": 0.0, "conduction": 0.67}, "amorphous GeO₂": {"valence": -3.2, "conduction": 1.99}}, "HISS": {"Ge": {"valence": 0.0, "conduction": 0.93}, "amorphous GeO₂": {"valence": -3.69, "conduction": 2.6}}, "TASK": {"Ge": {"valence": 0.0, "conduction": 0.73}, "amorphous GeO₂": {"valence": -2.8, "conduction": 2.44}}, "r²SCAN": {"Ge": {"valence": 0.0, "conduction": 0.26}, "amorphous GeO₂": {"valence": -2.51, "conduction": 1.43}}, "G₀W₀ from HSE06, in the bulk crystal, on HSE06's scale, with no like correction to the defect's levels": {"known_error": "G₀W₀'s edges aren't shown to be better than the hybrids'.", "Ge": {"valence": -0.51, "conduction": 0.27}}}, "lowest held charges as the Fermi level rises through the gap of Ge": {"HSE06": ["0"], "HISS": ["0"], "TASK": ["0"], "r²SCAN": ["0"]}, "charge_transition_levels": [{"charges": "+2/+1", "eV": {"HSE06": -0.11, "HISS": 0.04, "TASK": -0.25}, "against Ge": {"under the valence edge": ["HSE06", "TASK"], "in the gap": ["HISS"]}, "in_HSE06": {"both_charges_can_be_the_lowest": false, "mass_weighted_distortion_angstrom_root_u": 9.6, "from the edges of Ge, eV": {"over_valence": -0.11, "under_conduction": 0.78}, "from the edges of amorphous GeO₂, eV": {"over_valence": 3.08, "under_conduction": 2.1}, "at the fixed atoms of charge +2": {"vertical_level_eV": 0.48, "relaxation_energy_eV": 0.59}, "eV in a cell of twice the area": -0.15}}, {"charges": "+2/0", "eV": {"HSE06": -0.91, "HISS": -0.87, "TASK": -1.17}, "against Ge": {"under the valence edge": ["HSE06", "HISS", "TASK"]}, "in_HSE06": {"both_charges_can_be_the_lowest": true, "mass_weighted_distortion_angstrom_root_u": 13.0, "that without the shift of the whole Ge against the rest": 11.7, "note": "The two charges differ in their bonds, so the distortion and any relaxation energy include that rebonding, which may have a barrier.", "from the edges of Ge, eV": {"over_valence": -0.91, "under_conduction": 1.58}, "from the edges of amorphous GeO₂, eV": {"over_valence": 2.28, "under_conduction": 2.9}, "eV in a cell of twice the area": -0.94}}, {"charges": "+1/0", "eV": {"HSE06": -1.72, "HISS": -1.78, "TASK": -2.08, "r²SCAN": -1.89}, "against Ge": {"under the valence edge": ["HSE06", "HISS", "TASK", "r²SCAN"]}, "in_HSE06": {"both_charges_can_be_the_lowest": false, "mass_weighted_distortion_angstrom_root_u": 15.2, "note": "The two charges differ in their bonds, so the distortion and any relaxation energy include that rebonding, which may have a barrier.", "from the edges of Ge, eV": {"over_valence": -1.72, "under_conduction": 2.38}, "from the edges of amorphous GeO₂, eV": {"over_valence": 1.48, "under_conduction": 3.71}, "at the fixed atoms of charge +1": {"vertical_level_eV": 0.31, "relaxation_energy_eV": 2.03}, "eV in a cell of twice the area": -1.73}}, {"charges": "0/−1", "eV": {"HSE06": 1.96, "HISS": 2.42, "TASK": 1.64, "r²SCAN": 1.54}, "against Ge": {"over the conduction edge": ["HSE06", "HISS", "TASK", "r²SCAN"]}, "in_HSE06": {"both_charges_can_be_the_lowest": false, "mass_weighted_distortion_angstrom_root_u": 18.0, "note": "The two charges differ in their bonds, so the distortion and any relaxation energy include that rebonding, which may have a barrier.", "from the edges of Ge, eV": {"over_valence": 1.96, "under_conduction": -1.3}, "from the edges of amorphous GeO₂, eV": {"over_valence": 5.16, "under_conduction": 0.03}, "at the fixed atoms of charge −1": {"vertical_level_eV": 0.01, "relaxation_energy_eV": 1.95}, "eV in a cell of twice the area": 2.0}}, {"charges": "0/−2", "eV": {"HSE06": 1.32, "HISS": 1.7, "TASK": 1.11, "r²SCAN": 0.97}, "against Ge": {"over the conduction edge": ["HSE06", "HISS", "TASK", "r²SCAN"]}, "in_HSE06": {"both_charges_can_be_the_lowest": true, "mass_weighted_distortion_angstrom_root_u": 19.2, "note": "The two charges differ in their bonds, so the distortion and any relaxation energy include that rebonding, which may have a barrier.", "from the edges of Ge, eV": {"over_valence": 1.32, "under_conduction": -0.65}, "from the edges of amorphous GeO₂, eV": {"over_valence": 4.51, "under_conduction": 0.67}, "eV in a cell of twice the area": 1.37}}, {"charges": "−1/−2", "eV": {"HSE06": 0.67, "HISS": 0.97, "TASK": 0.58, "r²SCAN": 0.41}, "against Ge": {"over the conduction edge": ["HSE06", "HISS", "r²SCAN"], "in the gap": ["TASK"]}, "in_HSE06": {"both_charges_can_be_the_lowest": false, "mass_weighted_distortion_angstrom_root_u": 4.2, "from the edges of Ge, eV": {"over_valence": 0.67, "under_conduction": -0.01}, "from the edges of amorphous GeO₂, eV": {"over_valence": 3.87, "under_conduction": 1.32}, "at the fixed atoms of charge −2": {"vertical_level_eV": 0.33, "relaxation_energy_eV": 0.34}, "eV in a cell of twice the area": 0.75}}], "U = E(q+1) + E(q−1) − 2E(q), in eV, by q": {"+1": {"HSE06": -1.61, "HISS": -1.82, "TASK": -1.83}, "0": {"HSE06": 3.68, "HISS": 4.2, "TASK": 3.72, "r²SCAN": 3.43}, "−1": {"HSE06": -1.29, "HISS": -1.46, "TASK": -1.06, "r²SCAN": -1.13}}, "charge_states": [{"charge": "+2", "formation_energy_eV": {"HSE06": 4.9, "HISS": 5.11}, "in_HSE06": {"net_spin_moment_mu_B": 0, "atoms": [{"atom": "Ge111", "bonds_angstrom": {"O173": 1.704, "O184": 1.722, "Ge7": 2.498}, "bond_angles_degrees": [107.4, 115.5, 130.7], "iao_charge": 1.1, "iao_charge_in_the_clean_stack": 1.27}, {"atom": "Ge100", "bonds_angstrom": {"O149": 1.707, "O160": 1.712, "Ge6": 2.404}, "bond_angles_degrees": [108.6, 121.2, 127.8], "iao_charge": 1.18, "iao_charge_in_the_clean_stack": 1.3}], "distances_across_the_defect_angstrom": {"Ge111–Ge100": 4.04}, "largest_move_of_a_host_atom_angstrom": {"within 5 Å": 1.02, "beyond": 1.06}, "localised_orbitals": [{"eV": 0.37, "spin": "both", "filling": 0.0, "share_on_the_near_atoms": 0.71, "largest_shares": {"Ge111": 0.27, "Ge100": 0.14, "Ge7": 0.1, "Ge15": 0.05}}, {"eV": 0.88, "spin": "both", "filling": 0.0, "share_on_the_near_atoms": 0.42, "largest_shares": {"Ge100": 0.18, "Ge6": 0.05, "Ge111": 0.04, "O149": 0.04}}], "included_correction_for_periodic_images_eV": 0.25, "near_atoms_angstrom": {"O149": [1.52, -0.67, -0.7], "Ge111": [-1.4, 1.31, 0.89], "Ge100": [1.58, -1.41, 0.83], "O160": [0.34, -2.58, 0.93], "O184": [-2.61, 0.09, 1.03], "O173": [-1.78, 2.25, -0.47], "Ge116": [2.84, 0.07, -1.67], "O153": [1.89, 0.97, -2.79], "Ge7": [-0.03, 2.44, 2.65], "O191": [0.53, 3.23, -1.75], "Ge6": [2.82, -0.43, 2.64], "Ge113": [-1.09, 3.68, -1.28], "O174": [1.01, 3.52, 1.72], "O168": [3.97, 0.8, -0.54], "H104": [1.34, -3.36, -1.93], "H101": [3.65, 0.54, 1.81], "Ge5": [-0.48, -3.46, 2.3]}}, "change of HSE06's formation energy in a cell of twice the area, eV": 0.07}, {"charge": "+1", "formation_energy_eV": {"HSE06": 4.79, "HISS": 5.15, "r²SCAN": 5.09}, "in_HSE06": {"net_spin_moment_mu_B": 1, "atoms": [{"atom": "Ge111", "bonds_angstrom": {"O173": 1.765, "O184": 1.79, "Ge7": 2.583}, "bond_angles_degrees": [97.2, 104.9, 113.6], "iao_charge": 0.82, "iao_charge_in_the_clean_stack": 1.27}, {"atom": "Ge100", "bonds_angstrom": {"O149": 1.702, "O160": 1.711, "Ge6": 2.402}, "bond_angles_degrees": [109.9, 123.1, 126.8], "iao_charge": 1.21, "iao_charge_in_the_clean_stack": 1.3}], "distances_across_the_defect_angstrom": {"Ge111–Ge100": 4.8}, "largest_move_of_a_host_atom_angstrom": {"within 5 Å": 1.22, "beyond": 0.94}, "hirshfeld_spins": {"Ge111": 0.3, "Ge7": 0.2, "O184": 0.07, "O173": 0.06}, "hyperfine_couplings_MHz": [{"atom": "Ge111", "isotope": "Ge-73", "isotropic": -161.6, "principal_values": [-192.1, -148.4, -144.4]}, {"atom": "Ge7", "isotope": "Ge-73", "isotropic": -101.0, "principal_values": [-124.5, -89.6, -89.1]}, {"atom": "O184", "isotope": "O-17", "isotropic": -9.7, "principal_values": [-37.1, 2.2, 5.8]}, {"atom": "O173", "isotope": "O-17", "isotropic": -5.1, "principal_values": [-29.5, 6.2, 7.9]}], "localised_orbitals": [{"eV": 0.28, "spin": "down", "filling": 0.0, "share_on_the_near_atoms": 0.58, "largest_shares": {"Ge111": 0.23, "Ge7": 0.17, "Ge16": 0.06, "O184": 0.05}}, {"eV": 1.3, "spin": "up", "filling": 0.0, "share_on_the_near_atoms": 0.48, "largest_shares": {"Ge100": 0.28, "O149": 0.05, "O160": 0.04}}, {"eV": 1.3, "spin": "down", "filling": 0.0, "share_on_the_near_atoms": 0.48, "largest_shares": {"Ge100": 0.28, "O149": 0.05, "O160": 0.04}}], "included_correction_for_periodic_images_eV": 0.07, "near_atoms_angstrom": {"O149": [1.6, -0.8, -0.77], "Ge100": [1.5, -1.37, 0.83], "O173": [-1.4, 2.01, -0.55], "O184": [-2.45, -0.07, 1.02], "O160": [0.35, -2.63, 0.93], "Ge111": [-2.19, 1.7, 0.99], "Ge116": [2.9, 0.04, -1.67], "Ge7": [-0.25, 2.47, 2.51], "O153": [1.96, 0.97, -2.78], "Ge6": [2.69, -0.35, 2.65], "O191": [0.65, 3.33, -1.82], "Ge113": [-0.99, 3.57, -1.24], "O174": [0.96, 3.53, 1.7], "H101": [3.55, 0.61, 1.83], "O168": [4.01, 0.77, -0.53], "H104": [1.35, -3.36, -1.95], "Ge5": [-0.48, -3.46, 2.31]}}, "change of HSE06's formation energy in a cell of twice the area, eV": 0.04}, {"charge": "0", "formation_energy_eV": {"HSE06": 3.08, "HISS": 3.38, "r²SCAN": 3.19}, "in_HSE06": {"net_spin_moment_mu_B": 0, "atoms": [{"atom": "Ge111", "bonds_angstrom": {"O173": 1.762, "O184": 1.771, "Ge7": 2.443, "Ge100": 2.549}, "bond_angles_degrees": [101.2, 103.5, 103.8, 109.3, 118.0, 121.8], "iao_charge": 0.87, "iao_charge_in_the_clean_stack": 1.27}, {"atom": "Ge100", "bonds_angstrom": {"O149": 1.75, "O160": 1.774, "Ge6": 2.439, "Ge111": 2.549}, "bond_angles_degrees": [103.4, 107.5, 109.1, 109.7, 113.3, 113.7], "iao_charge": 0.9, "iao_charge_in_the_clean_stack": 1.3}], "distances_across_the_defect_angstrom": {"Ge111–Ge100": 2.55}, "new_bonds_angstrom": {"Ge100–Ge111": 2.55}, "largest_move_of_a_host_atom_angstrom": {"within 5 Å": 0.76, "beyond": 0.85}, "included_correction_for_periodic_images_eV": 0.0, "near_atoms_angstrom": {"Ge100": [0.85, -0.87, 0.71], "Ge111": [-1.0, 0.89, 0.84], "O149": [1.65, -0.92, -0.85], "O173": [-1.37, 1.95, -0.51], "O160": [0.27, -2.53, 0.93], "O184": [-2.55, 0.08, 1.08], "Ge116": [2.92, -0.03, -1.64], "Ge6": [2.48, -0.35, 2.45], "Ge7": [-0.21, 2.41, 2.58], "O153": [2.05, 0.98, -2.77], "O191": [0.7, 3.31, -1.74], "Ge113": [-0.93, 3.52, -1.13], "H101": [3.44, 0.73, 1.93], "O174": [0.95, 3.51, 1.73], "H104": [1.37, -3.35, -1.91], "Ge5": [-0.5, -3.38, 2.28], "O168": [4.03, 0.73, -0.51]}}, "change of HSE06's formation energy in a cell of twice the area, eV": 0.02, "higher_forms_without_the_electronic_search": {"HSE06": [{"eV_higher": 0.1, "net_spin_moment_mu_B": 0, "new_bonds_angstrom": {"Ge7–O173": 1.88, "Ge100–Ge111": 2.71}, "broken_bonds_angstrom": {"Ge7–Ge111": 3.58}}], "r²SCAN": [{"eV_higher": 0.06, "net_spin_moment_mu_B": 0, "new_bonds_angstrom": {"Ge7–O173": 1.89, "Ge100–Ge111": 2.7}, "broken_bonds_angstrom": {"Ge7–Ge111": 3.55}}, {"eV_higher": 0.56, "net_spin_moment_mu_B": 0, "new_bonds_angstrom": {"Ge6–O149": 1.92, "Ge100–Ge111": 2.7}, "broken_bonds_angstrom": {"Ge6–Ge100": 3.5}}, {"eV_higher": 1.34, "net_spin_moment_mu_B": 2}, {"eV_higher": 1.63, "net_spin_moment_mu_B": 0}]}}, {"charge": "−1", "formation_energy_eV": {"HSE06": 5.04, "HISS": 5.8, "r²SCAN": 4.73}, "in_HSE06": {"net_spin_moment_mu_B": 1, "atoms": [{"atom": "Ge111", "bonds_angstrom": {"O184": 1.835, "O173": 1.868, "Ge7": 2.716}, "bond_angles_degrees": [78.5, 94.3, 96.3], "iao_charge": 0.69, "iao_charge_in_the_clean_stack": 1.27}, {"atom": "Ge100", "bonds_angstrom": {"O160": 1.784, "O149": 1.788, "Ge6": 2.478}, "bond_angles_degrees": [101.5, 101.7, 110.7], "iao_charge": 0.83, "iao_charge_in_the_clean_stack": 1.3}], "distances_across_the_defect_angstrom": {"Ge111–Ge100": 4.18}, "largest_move_of_a_host_atom_angstrom": {"within 5 Å": 1.01, "beyond": 1.06}, "hirshfeld_spins": {"Ge100": 0.45, "Ge6": 0.17, "O149": 0.08, "O160": 0.07}, "hyperfine_couplings_MHz": [{"atom": "Ge100", "isotope": "Ge-73", "isotropic": -286.1, "principal_values": [-328.1, -266.6, -263.7]}, {"atom": "Ge6", "isotope": "Ge-73", "isotropic": -73.7, "principal_values": [-95.1, -63.6, -62.2]}, {"atom": "O160", "isotope": "O-17", "isotropic": -27.6, "principal_values": [-54.9, -15.2, -12.9]}, {"atom": "O149", "isotope": "O-17", "isotropic": -9.7, "principal_values": [-40.9, 4.8, 7.0]}], "localised_orbitals": [{"eV": -0.28, "spin": "up", "filling": 1.0, "share_on_the_near_atoms": 0.65, "largest_shares": {"Ge100": 0.27, "Ge6": 0.14, "O160": 0.06, "O149": 0.06}}, {"eV": 0.1, "spin": "up", "filling": 1.0, "share_on_the_near_atoms": 0.63, "largest_shares": {"Ge111": 0.2, "Ge7": 0.2, "Ge16": 0.07, "O173": 0.06}}, {"eV": 0.1, "spin": "down", "filling": 1.0, "share_on_the_near_atoms": 0.65, "largest_shares": {"Ge111": 0.21, "Ge7": 0.2, "Ge16": 0.08, "O173": 0.07}}], "included_correction_for_periodic_images_eV": -0.01, "near_atoms_angstrom": {"Ge111": [-1.27, 0.76, 0.13], "O149": [1.61, -0.65, -0.58], "O160": [0.27, -2.52, 0.96], "Ge100": [1.92, -1.91, 0.65], "O184": [-2.74, 0.22, 1.09], "Ge7": [-0.11, 2.17, 2.14], "O173": [-1.93, 2.48, -0.19], "Ge116": [2.85, 0.08, -1.56], "O153": [1.96, 1.02, -2.73], "O191": [0.48, 3.22, -1.65], "Ge6": [2.71, -0.55, 2.57], "O174": [1.06, 3.49, 1.66], "Ge113": [-1.14, 3.69, -1.11], "H104": [1.4, -3.32, -1.89], "Ge5": [-0.48, -3.4, 2.3], "O168": [4.09, 0.81, -0.56], "H101": [3.72, 0.42, 1.92]}}, "change of HSE06's formation energy in a cell of twice the area, eV": 0.06, "higher_forms_without_the_electronic_search": {"r²SCAN": [{"eV_higher": 0.26, "net_spin_moment_mu_B": 1}]}}, {"charge": "−2", "formation_energy_eV": {"HSE06": 5.71, "HISS": 6.77, "r²SCAN": 5.14}, "in_HSE06": {"net_spin_moment_mu_B": 0, "atoms": [{"atom": "Ge111", "bonds_angstrom": {"O184": 1.84, "O173": 1.883, "Ge7": 2.702}, "bond_angles_degrees": [79.4, 94.4, 97.2], "iao_charge": 0.69, "iao_charge_in_the_clean_stack": 1.27}, {"atom": "Ge100", "bonds_angstrom": {"O160": 1.853, "O149": 1.867, "Ge6": 2.575}, "bond_angles_degrees": [87.8, 95.8, 97.3], "iao_charge": 0.59, "iao_charge_in_the_clean_stack": 1.3}], "distances_across_the_defect_angstrom": {"Ge111–Ge100": 4.35}, "largest_move_of_a_host_atom_angstrom": {"within 5 Å": 1.26, "beyond": 1.04}, "localised_orbitals": [{"eV": 0.38, "spin": "both", "filling": 1.0, "share_on_the_near_atoms": 0.74, "largest_shares": {"Ge100": 0.23, "Ge6": 0.16, "Ge16": 0.07, "O149": 0.06}}, {"eV": 0.45, "spin": "both", "filling": 1.0, "share_on_the_near_atoms": 0.61, "largest_shares": {"Ge111": 0.17, "Ge7": 0.16, "Ge16": 0.07, "O173": 0.05}}], "included_correction_for_periodic_images_eV": 0.08, "near_atoms_angstrom": {"Ge111": [-1.23, 0.76, 0.18], "O149": [1.6, -0.64, -0.58], "O160": [0.22, -2.48, 0.95], "O184": [-2.73, 0.19, 1.09], "Ge100": [1.97, -2.18, 0.42], "Ge7": [-0.1, 2.14, 2.2], "O173": [-1.91, 2.48, -0.16], "Ge116": [2.83, 0.06, -1.54], "O153": [2.0, 1.04, -2.75], "Ge6": [2.63, -0.63, 2.37], "O191": [0.49, 3.22, -1.64], "O174": [1.04, 3.48, 1.68], "Ge113": [-1.13, 3.69, -1.09], "H104": [1.39, -3.32, -1.92], "Ge5": [-0.49, -3.37, 2.26], "O168": [4.11, 0.79, -0.6], "H101": [3.7, 0.44, 2.01]}}, "change of HSE06's formation energy in a cell of twice the area, eV": 0.13, "higher_forms_without_the_electronic_search": {"r²SCAN": [{"eV_higher": 0.15, "net_spin_moment_mu_B": 0}]}}], "to_add_to_HSE06's_formation_energies_eV": {"with O from amorphous GeO₂ that is in equilibrium with the element Ge": -2.42}, "charges_tried_and_not_held": {"r²SCAN": {"+2": "a hole lay in the stack's own filled states, wholly or in part"}}, "agreement_of_the_functionals": {"formation_energies_of_one_sign": "5 of 5"}, "run_times": ["r²SCAN relaxation in our DFT code, 27 runs (192 to 193 atoms): 119 to 1,396 s each on 16 vCPUs (AMD EPYC, AMD EPYC 9755, AMD EPYC 9R45, Intel Xeon, Intel Xeon 6975P-C).", "search of the defect's forms with the learned potential PET-MAD, 2 runs (192 atoms): 141 to 255 s each on 16 vCPUs (Intel Xeon).", "r²SCAN single point with a search for lower states in our DFT code, 7 runs (192 to 193 atoms): 159 to 1,216 s each on 16 vCPUs (AMD EPYC, AMD EPYC 9755, Intel Xeon).", "r²SCAN rough single points on the proposed forms in our DFT code, 5 runs (192 atoms): 36 to 351 s each on 16 vCPUs (AMD EPYC, AMD EPYC 9755, Intel Xeon).", "relaxations with a learned potential, and not DFT, 7 runs (192 atoms): 4 to 13 s each on one shared H100.", "HSE06 relaxation in our DFT code, 4 runs (192 to 193 atoms): 317 to 1,300 s each on 32 vCPUs (AMD EPYC, Intel Xeon).", "HSE06 single point with a search for lower states in our DFT code (193 atoms): 48 s on one H200.", "HSE06 relaxation in our DFT code, 8 runs (192 to 385 atoms): 19 to 140 s each on one H100.", "HSE06 single point with a search for lower states in our DFT code, 10 runs (192 atoms): 42 to 141 s each on one H100.", "HISS single point with a search for lower states in our DFT code, 5 runs (192 atoms): 57 to 88 s each on one H100.", "HISS single point with a search for lower states in our DFT code (193 atoms): 60 s on one H200.", "TASK single point with a search for lower states in our DFT code, 5 runs (192 atoms): 14 to 23 s each on one H100.", "TASK single point with a search for lower states in our DFT code (193 atoms): 150 s on 16 vCPUs (AMD EPYC).", "r²SCAN relaxation in our DFT code (193 atoms): 13 s on one H100.", "HSE06 relaxation in our DFT code (386 atoms): 55 s on one H200."]}